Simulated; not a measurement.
{"title": "On CoCl₂(10-14), one Co atom takes 1 NH₃", "sort": "ligand addition", "process": "A model of a step in thermal atomic layer etching. Materials and reagents are varied systematically, so this pair needn't be a known or workable etch.", "surface": "CoCl₂(10-14). The reacting atom is one of the top Co atoms, chosen for its low coordination. It starts with 5 Cl as neighbours, of which no Cl is terminal.", "notation": "Each energy is that of its equation's right side less the left, so it's negative where energy is released. What isn't in square brackets is a gas.", "series": [{"series": "On chlorides, heavier halides and chlorinated surfaces, a metal atom takes 1 NH₃", "what_changes": "the surface", "here": "CoCl₂(10-14)"}, {"series": "On the (10-14) face of a dichloride of the CdCl₂ type, a metal atom takes 1 NH₃", "what_changes": "the compound", "here": "CoCl₂"}, {"series": "On CoCl₂(10-14), one Co atom takes 1 of a neutral base", "what_changes": "the ligand", "here": "NH₃"}, {"series": "On CoCl₂(10-14), one Co atom takes one NH₃ after another", "what_changes": "their number", "here": 1}], "method": {"slab": "The slab was cut from the crystal, at r²SCAN+rVV10's lattice, as a stoichiometric and nonpolar one whose ending the learned potential PET-MAD chose. Both its sides were relaxed in r²SCAN+rVV10 before its lowest atoms were held. Its ions start in high spin, all parallel. The searches for lower electronic states keep that order, and no Hubbard U is used. For this record DFT relaxed all but the 18 held atoms of the slab's 72 (Co₂₄Cl₄₈), in a periodic cell of 12.70 by 12.70 Å at 67° (1.49 nm²) that is 27.5 Å high.", "dft": "Plane-wave PAW DFT in our DFT code, with a cutoff of 570 eV (around which the plane waves fade out), the Γ point alone, Gaussian smearing of 0.02 eV and a dipole correction. Each gas is one molecule in a box, at the same cutoff. Structures were converged on r²SCAN+rVV10's own forces, to 0.03 eV/Å unless a doubt says otherwise, by our optimiser, in which a learned potential only chooses the next point. Each energy is then a single point with a search for lower electronic states, magnetic ones included. The values in HSE06-D3(BJ), rev-vdW-DF2, RPBE and ωB97M-V are such single points on r²SCAN+rVV10's structures, and not those methods' own minima or saddles. RPBE has no dispersion term, so can put a state that dispersion binds, as it does a large adsorbed molecule, far too high.", "search": "Each changed surface was searched with the potential PET-MAD-S 1.6, learned from r²SCAN without spin, with D3(BJ) added, in 144 to 480 relaxations from random starts, short hot dynamics, ligands placed anew and hops of anions. That potential was shown Mg in place of Co, and Zn for the reacting atom. The lowest forms were then annealed and ranked again by a second learned potential, for further starts. Only forms in which every ligand is whole and bonded to the reacting atom, and no other metal atom has moved by over 1.6 Å, were counted. Those counts include a deeper search, from new starts and with more moves of anions, for the surface without its Co atom and 2 Cl. The vacancy was also searched without the limit on moves, which gained 0.1 eV at most. Molecules' shapes and spins were searched with the learned potential OrbMol-v2. DFT relaxed the lowest one or few of each, and its own lowest is given. A lower form may exist.", "crystal": "The bulk crystal is CoCl₂ in the space group R-3m, relaxed in r²SCAN+rVV10, with a 7×7×7 mesh of k-points. It starts as a ferromagnet, and its largest moment in μB ends at 2.7 in HSE06-D3(BJ), 2.5 in RPBE, 2.5 in rev-vdW-DF2, 2.6 in r²SCAN+rVV10 and 2.7 in ωB97M-V."}, "known_errors": ["This sort of step hasn't been checked against measurements on surfaces.", "A search with twice the effort and another seed led DFT to a form of one of the changed surfaces over 0.1 eV lower in 11 of 46 repeated cases (by up to 1.33 eV). Those repeats were made without any deeper search. On halides, slabs with 1.5 to 2.1 times the atoms changed 12 cases' energies by 0.076 eV on average (2.1% of their mean size), and by at most 0.22. VASP, on the same structures and where it found the same total moments, changed 26 cases' energies by 0.035 eV on average (1.3% of their mean size), and by at most 0.18. A finer k-mesh changed 24 cases' energies by 0.007 eV on average (0.2% of their mean size), and by at most 0.08.", "With two or more ligands on the atom, one search alone can miss a far lower form. ", "Molecules and crystals passed our check of the changes between like cases, against measured or tabulated enthalpies, which include the vibrations that these energies lack. r²SCAN+rVV10's mean errors, with their shares of the enthalpies' mean size, were 0.17 eV (5%) for 19 sublimations of halides, 0.10 eV (9%) for 13 gaseous dimers and adducts, 0.31 eV (33%) for 9 gas reactions that each exchange two to four F for Cl (half of it from InF₃ alone) and 0.33 eV (35%) for 4 reactions that form gaseous acetylacetonates. In the first two groups its values mostly lie above the enthalpies. On r²SCAN+rVV10's structures the four shares were 4, 8, 50 and 52% in HSE06-D3(BJ); 11, 10, 39 and 46% in rev-vdW-DF2; 43, 42, 41 and 53% in RPBE; 4, 5, 35 and 24% in ωB97M-V.", "Energies are electronic ones, extrapolated to no smearing, with no zero-point, thermal or entropy terms and no spin–orbit coupling. They hold for this slab and coverage, and the slab's size wasn't varied for this case.", "These are differences between minima. No barrier was calculated, nor any decomposition of the ligands, and each gas is the one written molecule, though some would condense or form larger ones."], "values": [{"quantity": "energy to take up the last ligand", "definition": "[the starting surface] + NH₃ → [the surface with 1 NH₃ on its Co atom]", "eV": {"r²SCAN+rVV10": -1.15, "HSE06-D3(BJ)": -1.08, "rev-vdW-DF2": -1.02, "RPBE": -0.61, "ωB97M-V": -1.14}, "agreement": "The 4 methods with dispersion agree on the sign, and span 0.13 eV, or 11% of r²SCAN+rVV10's value. RPBE, without dispersion, has the same sign as r²SCAN+rVV10."}, {"quantity": "energy for the atom to leave with its ligands", "definition": "[the surface with 1 NH₃ on its Co atom] → [the surface without its Co atom and 2 Cl] + CoCl₂(NH₃)", "eV": {"r²SCAN+rVV10": 2.76, "HSE06-D3(BJ)": 2.9, "rev-vdW-DF2": 2.01, "RPBE": 0.58, "ωB97M-V": 3.07}, "agreement": "The 4 methods with dispersion agree on the sign, and span 1.06 eV, or 38% of r²SCAN+rVV10's value. RPBE, without dispersion, has the same sign as r²SCAN+rVV10."}, {"quantity": "energy for the atom to leave as its plain halide", "definition": "[the starting surface] → [the surface without its Co atom and 2 Cl] + CoCl₂", "eV": {"r²SCAN+rVV10": 2.85, "HSE06-D3(BJ)": 3.03, "rev-vdW-DF2": 2.12, "RPBE": 0.88, "ωB97M-V": 3.11}, "agreement": "The 4 methods with dispersion agree on the sign, and span 0.99 eV, or 35% of r²SCAN+rVV10's value. RPBE, without dispersion, has the same sign as r²SCAN+rVV10."}, {"quantity": "energy of the whole removal from this site", "definition": "[the starting surface] + NH₃ → [the surface without its Co atom and 2 Cl] + CoCl₂(NH₃)", "eV": {"r²SCAN+rVV10": 1.61, "HSE06-D3(BJ)": 1.82, "rev-vdW-DF2": 0.99, "RPBE": -0.03, "ωB97M-V": 1.94}, "agreement": "The 4 methods with dispersion agree on the sign, and span 0.95 eV, or 59% of r²SCAN+rVV10's value."}, {"quantity": "energy of the whole removal from the bulk crystal", "definition": "[one Co atom's share of the bulk crystal] + NH₃ → CoCl₂(NH₃)", "eV": {"r²SCAN+rVV10": 1.07, "HSE06-D3(BJ)": 1.15, "rev-vdW-DF2": 0.75, "RPBE": -0.13, "ωB97M-V": 1.21}, "agreement": "The 4 methods with dispersion agree on the sign, and span 0.46 eV, or 43% of r²SCAN+rVV10's value. RPBE, without dispersion, has the opposite sign to r²SCAN+rVV10."}], "notes": ["HSE06-D3(BJ)'s values are less sure, since the program warned of the starting surface, the surface with 1 NH₃ on its Co atom and the surface without its Co atom and 2 Cl (dispersion reference change).", "D3's coefficients for Co switch near these structures, by a step of about 0.05 eV for each such atom, so HSE06-D3(BJ)'s values, and any that build on them, are less sure."], "states": {"about": "All of these are r²SCAN+rVV10's, unless a key names another method. An atom's number is its place in the cell, and a bonded neighbour is any atom within about 1.3 times the sum of the covalent radii. Atoms' moments are Hirshfeld's. A slab's gap and edges are those of the whole thin slab at its k-points, surface states and underside included, so they aren't the material's own. Where a molecule has no bound empty level, its LUMO is a state of its box. The dipole is the whole cell's, and is positive where its positive end is on top. Numbers differ from state to state. Positions are those of the reacting atom, its ligands and their bonded neighbours, or of the atoms around a vacancy, with the vacuum along +z.", "each": [{"state": "the starting surface", "formula": "Co₂₄Cl₄₈", "bonded_neighbours_Å": {"Co15": "Cl63 2.32, Cl62 2.32, Cl44 2.35, Cl60 2.49, Cl45 2.49"}, "bonds_that_tie_it_to_the_surface_Å": {"Co15": [2.32, 2.32, 2.35, 2.49, 2.49]}, "bader_charges_e": {"Co15": 1.21}, "moments_muB": {"cell": 72.0, "Co15": 2.64, "sizes on the other Co": "2.62 to 2.64"}, "gap_eV": {"r²SCAN+rVV10": 1.56, "HSE06-D3(BJ)": 3.9}, "band_edges_from_the_vacuum_eV": {"r²SCAN+rVV10": {"highest_filled": -6.66, "lowest_empty": -5.1}, "HSE06-D3(BJ)": {"highest_filled": -7.62, "lowest_empty": -3.72}}, "dipole_e_Å": 0.01, "positions_Å": "Co15 14.56 9.95 13.64; Cl44 14.70 9.74 11.30; Cl45 14.06 7.51 13.74; Cl60 17.00 9.46 13.74; Cl62 15.25 12.11 14.14; Cl63 12.31 10.15 14.15"}, {"state": "the surface with 1 NH₃ on its Co atom", "formula": "Co₂₄NH₃Cl₄₈", "other_starts_relaxed_by_dft_lie_higher_by_eV": [0.0, 0.0], "bonded_neighbours_Å": {"Co15": "N73 2.10, Cl63 2.39, Cl62 2.40, Cl44 2.43, Cl45 2.54, Cl60 2.55"}, "bonds_that_tie_it_to_the_surface_Å": {"Co15": [2.39, 2.4, 2.43, 2.54, 2.55]}, "ligands'_bonds_to_metal_atoms_Å": ["NH₃: N73–Co15 2.10"], "rise_from_its_starting_place_Å": 0.25, "bader_charges_e": {"Co15": 1.24, "N73": -1.1, "sum over the ligands": 0.12}, "moments_muB": {"cell": 72.0, "Co15": 2.63, "sizes on the other Co": "2.62 to 2.64"}, "gap_eV": {"r²SCAN+rVV10": 1.46, "HSE06-D3(BJ)": 3.89}, "band_edges_from_the_vacuum_eV": {"r²SCAN+rVV10": {"highest_filled": -5.84, "lowest_empty": -4.38}, "HSE06-D3(BJ)": {"highest_filled": -6.91, "lowest_empty": -3.01}}, "dipole_e_Å": 0.6, "positions_Å": "Co15 14.61 9.87 13.89; Cl44 14.71 9.72 11.47; Cl45 13.98 7.41 13.77; Cl60 17.12 9.49 13.77; Cl62 15.28 12.16 14.10; Cl63 12.24 10.14 14.10; N73 14.79 9.59 15.96; H74 13.88 9.46 16.38; H75 15.22 10.41 16.39; H76 15.37 8.79 16.18"}, {"state": "NH₃", "formula": "NH₃", "bader_charges_e": {"N1": -1.05}}, {"state": "the surface without its Co atom and 2 Cl", "formula": "Co₂₃Cl₄₆", "other_starts_relaxed_by_dft_lie_higher_by_eV": [0.93], "bonded_neighbours_Å": {"Cl43": "Co7 2.34, Co23 2.34", "Cl59": "Co10 2.22, Co23 2.44", "Cl60": "Co16 2.22, Co7 2.44", "Co23": "Cl43 2.34, Cl53 2.43, Cl59 2.44, Cl56 2.50, Cl50 2.50, Cl48 2.52", "Co7": "Cl43 2.34, Cl53 2.43, Cl60 2.44, Cl45 2.50, Cl32 2.51, Cl30 2.52", "Co10": "Cl59 2.22, Cl58 2.27, Cl57 2.29, Cl56 2.29", "Co16": "Cl60 2.22, Cl61 2.27, Cl47 2.29, Cl45 2.29"}, "moments_muB": {"cell": 69.0, "sizes on the other Co": "2.60 to 2.64"}, "gap_eV": {"r²SCAN+rVV10": 1.39, "HSE06-D3(BJ)": 3.7}, "dipole_e_Å": 0.09, "positions_Å": "Co7 14.15 7.48 11.44; Co10 18.08 11.65 13.58; Co16 11.62 7.37 13.58; Co23 16.99 9.37 11.44; Cl43 14.69 9.75 11.33; Cl59 17.01 9.72 13.85; Cl60 13.81 7.60 13.85"}, {"state": "CoCl₂(NH₃)", "formula": "CoNH₃Cl₂", "other_starts_relaxed_by_dft_lie_higher_by_eV": [0.0], "bonded_neighbours_Å": {"Co1": "N4 2.05, Cl3 2.11, Cl2 2.14"}, "bader_charges_e": {"Co1": 1.11, "Cl2": -0.63, "Cl3": -0.62, "N4": -1.1}, "moments_muB": {"molecule": 3.0, "Co1": 2.57, "Cl3": 0.19, "Cl2": 0.16}, "homo_lumo_gap_eV": {"r²SCAN+rVV10": 1.81, "HSE06-D3(BJ)": 4.22}, "positions_Å": "Co1 7.36 8.68 8.08; Cl2 5.97 8.44 6.48; Cl3 7.71 9.17 10.11; N4 9.09 8.15 7.10; H5 9.92 8.26 7.68; H6 9.20 8.72 6.27; H7 9.04 7.19 6.79"}, {"state": "CoCl₂", "formula": "CoCl₂", "bonded_neighbours_Å": {"Co1": "Cl2 2.06, Cl3 2.06"}, "bader_charges_e": {"Co1": 1.06, "Cl3": -0.53}, "moments_muB": {"molecule": 3.0, "Co1": 2.58, "Cl2": 0.21, "Cl3": 0.21}}]}, "run_times": ["r²SCAN+rVV10 relaxation in our DFT code, with the learned potential PET-MAD choosing the steps, 8 runs (69 to 76 atoms): 333 to 1,357 s each on 16 vCPUs (AMD EPYC).", "r²SCAN+rVV10 single point in our DFT code, with a search for lower electronic states, 8 runs (69 to 76 atoms): 234 to 538 s each on 16 vCPUs (AMD EPYC, Intel Xeon).", "search for low forms with the learned potential PET-MAD and D3(BJ), 5 runs (69 to 76 atoms): 398 to 1,533 s each on 16 vCPUs (AMD EPYC).", "search for low forms with the learned potential PET-MAD and D3(BJ) (72 atoms): 906 s on 32 vCPUs (Intel Xeon).", "rev-vdW-DF2 single point in our DFT code, with a search for lower electronic states, 4 runs (69 to 76 atoms): 100 to 394 s each on 16 vCPUs (AMD EPYC, Intel Xeon).", "RPBE single point in our DFT code, with a search for lower electronic states, 4 runs (69 to 76 atoms): 73 to 189 s each on 16 vCPUs (AMD EPYC, Intel Xeon).", "HSE06-D3(BJ) single point in our DFT code, with a search for lower electronic states, 2 runs (69 to 72 atoms): 38 to 58 s each on one H100.", "ωB97M-V single point in our DFT code, with a search for lower electronic states, 4 runs (69 to 76 atoms): 107 to 126 s each on one H200.", "anneals by molecular dynamics, and relaxations with a learned potential, and not DFT, 3 runs (69 to 76 atoms): 65 to 108 s each on one shared H100.", "HSE06-D3(BJ) single point in our DFT code, with a search for lower electronic states, 2 runs (69 to 76 atoms): 52 to 54 s each on one H200.", "search for a molecule's low forms with the learned potential OrbMol-v2, 3 runs (3 to 7 atoms): 11 to 21 s each on 8 vCPUs (AMD EPYC).", "r²SCAN+rVV10 relaxation of a molecule in our DFT code, with the learned potential OrbMol-v2 choosing the steps, 4 runs (3 to 7 atoms): 15 to 612 s each on 16 vCPUs (AMD EPYC).", "r²SCAN+rVV10 single point of a molecule in our DFT code, with a search for lower electronic states, 3 runs (3 to 7 atoms): 36 to 236 s each on 8 vCPUs (AMD EPYC).", "rev-vdW-DF2 single point of a molecule in our DFT code, with a search for lower electronic states, 3 runs (3 to 7 atoms): 23 to 99 s each on 8 vCPUs (AMD EPYC).", "RPBE single point of a molecule in our DFT code, with a search for lower electronic states, 3 runs (3 to 7 atoms): 12 to 63 s each on 8 vCPUs (AMD EPYC).", "HSE06-D3(BJ) single point of a molecule in our DFT code, with a search for lower electronic states (4 atoms): 23 s on 8 vCPUs (AMD EPYC).", "ωB97M-V single point of a molecule in our DFT code, with a search for lower electronic states (4 atoms): 68 s on 8 vCPUs (AMD EPYC).", "r²SCAN+rVV10 single point of a molecule in our DFT code, with a search for lower electronic states (7 atoms): 143 s on 16 vCPUs (AMD EPYC).", "HSE06-D3(BJ) single point of a molecule in our DFT code, with a search for lower electronic states, 2 runs (3 to 7 atoms): 17 to 24 s each on one H200.", "ωB97M-V single point of a molecule in our DFT code, with a search for lower electronic states, 2 runs (3 to 7 atoms): 27 to 38 s each on one H200.", "r²SCAN+rVV10 single point of the bulk crystal in our DFT code, with a search for lower electronic states (3 atoms): 8 s on 16 vCPUs (AMD EPYC).", "rev-vdW-DF2 single point of the bulk crystal in our DFT code, with a search for lower electronic states (3 atoms): 6 s on 16 vCPUs (AMD EPYC).", "RPBE single point of the bulk crystal in our DFT code, with a search for lower electronic states (3 atoms): 6 s on 16 vCPUs (AMD EPYC).", "HSE06-D3(BJ) single point of the bulk crystal in our DFT code, with a search for lower electronic states (3 atoms): 100 s on 16 vCPUs (AMD EPYC).", "ωB97M-V single point of the bulk crystal in our DFT code, with a search for lower electronic states (3 atoms): 30 s on one H200."]}